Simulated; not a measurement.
{"formula": "K2SiTe5", "space_group": "I4/mcm", "property": "Bader charges", "method": {"name": "r²SCAN+rVV10, with Bader's analysis of the density", "program": "our DFT code", "known_error": "In our tests on over 100 crystals, our DFT code's and VASP's mean charges of an element differed by 0.01 e in the median, and by about 0.3 e at most, in perchlorates, where our DFT code's match a calculation with all the electrons."}, "notes": ["Sites are numbered by element in the order of the structure's list, and are given only where an element's atoms differ by 0.05 e or more.", "A Bader charge is not an oxidation state: in a salt it's usually smaller, and in an alloy it also counts how the atoms share the space.", "Our own script averages the atoms' charges, and gives any maximum of the density on a bond between two like atoms of a non-metal or metalloid to those atoms.", "The values leave out spin–orbit coupling.", "The remaining notes are on the crystal's structure and ground state.", "Without spin–orbit coupling, a narrow gap in r²SCAN+rVV10 of a compound of Sb, Te, Hg or Tl can be too wide as well as too narrow.", "With spin–orbit coupling a gap in r²SCAN+rVV10 is usually too narrow, so it needn't be nearer the real one than the gap without."], "structure": {"cell": {"a": 8.381, "c": 15.266}, "sites": [["K", "4a", 0, 0, 0.25], ["K", "4c", 0, 0, 0], ["Si", "4b", 0, 0.5, 0.25], ["Te", "4d", 0, 0.5, 0], ["Te", "16l", 0.1705, 0.6705, 0.1478]], "relaxed_in": "r²SCAN+rVV10", "starting_structure": "a calculated one, made by putting other elements into a structure from the Materials Project or the Crystallography Open Database and relaxing it with the learned potential PET-OMat"}, "values": {"mean_charges_e": {"K": 0.8, "Si": 0.83, "Te": -0.49}, "charges_of_unlike_sites_e": {"K1": 0.76, "K2": 0.84, "Te1": -0.04, "Te2": -0.6}, "mean_basin_volumes_Å3": {"K": 21.9, "Si": 16.1, "Te": 41.6}}, "ground_state": {"method": "r²SCAN+rVV10", "program": "our DFT code", "energy_above_hull_meV_per_atom": 5, "magnetic_order": "none"}, "run_times": {"this_property": ["Our DFT code, r²SCAN+rVV10 single point with Bader charges (16 atoms, 75 k-points): 63 s on 4 vCPUs (Intel Xeon)."]}}